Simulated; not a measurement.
{"formula": "Sr2BiNiO6", "space_group": "I4/m", "property": "band gap and magnetic moments under pressure", "method": {"name": "r²SCAN+U (U = 2.4 eV on Ni), from cells of slightly less and more volume with the shape and atoms relaxed, at 0 K", "program": "dft", "known_error": "In our tests of r²SCAN on nine mostly stiff crystals without moments, the gap's dE/d ln V was on average 1.0 eV from the measured one and its dE/dP 7 meV per GPa, though a soft crystal's error per GPa can be many times that, and those tests say nothing of a magnet's slopes."}, "notes": ["The slopes leave out spin–orbit coupling, which can change them.", "The remaining notes are on the crystal's structure and ground state.", "In our tests on oxides, the gap in r²SCAN with a U missed measured ones by 0.5 eV on average, and was about as often too wide as too narrow.", "r²SCAN+U can choose the wrong magnetic order, or give one to a crystal that really has none."], "values": {"gap_slope_with_pressure_meV_per_GPa": -26.9, "gap_slope_with_log_volume_eV": 3.5, "least_direct_gap_slope_with_log_volume_eV": -1.23, "log_moment_slope_with_log_volume": 1.5, "hydrostatic_bulk_modulus_GPa": 130}, "structure": {"cell": {"a": 5.524, "c": 8.447}, "sites": [["Sr", "4d", 0, 0.5, 0.25], ["Bi", "2a", 0, 0, 0], ["Ni", "2b", 0, 0, 0.5], ["O", "4e", 0, 0, 0.2448], ["O", "8h", 0.2052, 0.322, 0]], "relaxed_in": "r²SCAN+U (U = 2.4 eV on Ni)", "starting_structure": "a calculated one from the Alexandria database"}, "ground_state": {"method": "r²SCAN+U", "program": "dft", "energy_above_hull_meV_per_atom": 57, "band_gap_eV": 0.16, "band_gap_with_spin_orbit_eV": 0.16, "magnetic_order": "ferromagnetic"}, "notes_on_the_results": {"notes": ["With 1% less and more volume (steps of 0.01 in ln V), and the shape and atoms relaxed, in the same magnetic order, the pressure changes by +1.34 and −1.27 GPa, which is a bulk modulus of 130 GPa. Each 1% of volume changes a by 0.29% and c by 0.42%.", "The r²SCAN+U gap changes by −36 meV when squeezed and by +34 meV when stretched, so dE/d ln V is 3.50 eV and dE/dP is −26.9 meV per GPa.", "The least direct gap changes by +11 meV when squeezed and by −13 meV when stretched, so its dE/d ln V is −1.23 eV and its dE/dP is 9.4 meV per GPa.", "The integral of the spin density's size, which is 0.15 μB per atom, changes by −1.46% when squeezed and by +1.53% when stretched, so d ln m/d ln V is 1.50. The net moment doesn't change.", "The remaining notes are on the crystal's structure and ground state.", "The gap depends on the magnetic order: on the k-points of the final runs in r²SCAN+U, an order with opposed spins at +1.9 meV per Ni has a gap about 0.5 eV wider than the given order's."]}, "run_times": {"this_property": ["r²SCAN+U relaxation in a fixed cell, 5 runs (10 atoms, 300 k-points, spin-polarised): from 10 s (1 step) to 20 s (4 steps) on 16 vCPUs (AMD EPYC), summing to 72 s.", "r²SCAN+U single point with band energies, 3 runs (10 atoms, 300 k-points, bands at 150 k-points, spin-polarised): 14 to 16 s each on 16 vCPUs (AMD EPYC), summing to 45 s.", "Together these used 31 vCPU-minutes."]}}